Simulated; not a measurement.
{"formula": "K3SiF7", "space_group": "P4/mbm", "property": "Seebeck coefficient against doping and temperature", "of": {"carriers": "electrons"}, "method": {"name": "Boltzmann equation at a constant relaxation time, on r²SCAN's bands with spin–orbit coupling", "program": "The DFT code and BoltzTraP2 26.3.1", "known_error": "In our only tests with gaps over 1 eV in r²SCAN, on three oxides and TiCoSb, whose gaps reach 2.2 eV, it fell short of all 14 measured coefficients, typically by a third."}, "notes": ["BoltzTraP2 interpolated the bands from 41 k-points that symmetry leaves distinct, and misses further points near the edges by about 1 meV.", "Each mass is that of one parabolic band with as many electrons and the same conductivity or Seebeck coefficient.", "The values without an axis are for grains of all orientations side by side.", "While one sign of carrier conducts, the coefficient depends on how the relaxation time changes with energy, and not on its length. The second set of values has scattering in proportion to the density of states, which in doped crystals missed measurements by more, nearly always falling short, and sometimes had the wrong sign.", "The highest power factor is sought among the dopings of 10¹⁷ to 10²¹ per cm³ that give the coefficient the carriers' own sign, and leave the Fermi level within 0.5 eV of the gap.", "Doping only moves the Fermi level in the static crystal's bands, which is crude at 10²¹ per cm³. Phonon drag and polarons are left out, and whether the crystal can be so doped or so heated isn't calculated.", "The remaining notes are on the crystal's structure and ground state.", "The gap of a halide in r²SCAN is typically 25 to 35% too narrow, by our tests."], "caution": "Some of these results are doubtful; see the notes after them.", "structure": {"cell": {"a": 7.623, "c": 5.521}, "sites": [["K", "2a", 0, 0, 0], ["K", "4h", 0.1919, 0.6919, 0.5], ["Si", "2d", 0, 0.5, 0], ["F", "2b", 0, 0, 0.5], ["F", "4g", 0.1567, 0.6567, 0], ["F", "8k", 0.3899, 0.8899, 0.2191]], "relaxed_in": "r²SCAN", "starting_structure": "a calculated one from the Materials Project"}, "values": {"net_doping_per_cm3": [1e+18, 1e+19, 1e+20, 1e+21], "seebeck_coefficient_microvolt_per_K": {"300 K": [-417, -224, -73, null], "600 K": [-506, -310, -133, null], "900 K": [-559, -362, -177, null]}, "seebeck_coefficient_with_scattering_by_density_of_states_microvolt_per_K": {"300 K": [-370, -183, -48, null], "600 K": [-459, -264, -97, null], "900 K": [-511, -315, -136, null]}, "seebeck_coefficient_by_axis_microvolt_per_K": {"a": {"300 K": [-417, -225, -73, null], "600 K": [-505, -309, -133, null], "900 K": [-559, -362, -177, null]}, "c": {"300 K": [-416, -224, -75, null], "600 K": [-506, -310, -134, null], "900 K": [-560, -362, -177, null]}}, "conductivity_over_relaxation_time_1e18_per_ohm_m_s": {"300 K": [0.051, 0.51, 5.0, null], "600 K": [0.05, 0.5, 4.9, null], "900 K": [0.049, 0.49, 4.8, null]}, "conductivity_over_relaxation_time_by_axis_1e18_per_ohm_m_s": {"a": {"300 K": [0.051, 0.51, 5.0, null], "600 K": [0.05, 0.5, 4.9, null], "900 K": [0.05, 0.49, 4.9, null]}, "c": {"300 K": [0.05, 0.5, 4.9, null], "600 K": [0.049, 0.49, 4.8, null], "900 K": [0.048, 0.48, 4.8, null]}}, "fermi_level_above_the_conduction_band_bottom_eV": {"300 K": [-0.06, 0.01, 0.14, null], "600 K": [-0.17, -0.05, 0.12, null], "900 K": [-0.31, -0.13, 0.09, null]}, "conductivity_mass_in_electron_masses": {"300 K": [0.55, 0.55, 0.57, null], "600 K": [0.56, 0.56, 0.58, null], "900 K": [0.57, 0.57, 0.58, null]}, "seebeck_mass_in_electron_masses": {"300 K": [0.55, 0.55, 0.55, null], "600 K": [0.55, 0.55, 0.56, null], "900 K": [0.56, 0.56, 0.56, null]}, "highest_power_factor_over_relaxation_time_1e10_W_per_m_K2_s": {"300 K": 3.1, "600 K": 8.7, "900 K": 16}, "doping_at_that_power_factor_per_cm3": {"300 K": 3e+19, "600 K": 1e+20, "900 K": 2e+20}, "seebeck_coefficient_at_that_power_factor_microvolt_per_K": {"300 K": -136, "600 K": -126, "900 K": -127}, "gap_of_these_bands_eV": 7.14}, "ground_state": {"method": "r²SCAN", "program": "dft", "energy_above_hull_meV_per_atom": 0, "magnetic_order": "none"}, "notes_on_the_results": {"notes": ["The bands have a gap of 7.14 eV, against a gap of 7.16 eV without spin–orbit coupling.", "Within 0.3 eV of their bottom, the conduction bands have minima at Γ (one valley).", "A null Seebeck coefficient at one doping is where the Fermi level would lie over 0.5 eV beyond the gap, which wasn't calculated."]}, "run_times": {"this_property": ["r²SCAN+SOC single point with band energies, 2 runs (22 atoms, 36 k-points): 32 s (bands at 24 k-points) and 40 s (bands at 45 k-points) on 16 vCPUs (Intel Xeon).", "BoltzTraP2, band interpolation and Boltzmann transport (22 atoms, 7 bands, 41 irreducible k-points): 2 s on 4 vCPUs (AMD EPYC).", "BoltzTraP2, band interpolation and search for valleys (22 atoms, 7 bands, 41 irreducible k-points): 1 s on 4 vCPUs (AMD EPYC).", "Together these used 19 vCPU-minutes."]}}